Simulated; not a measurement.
{"formula": "FeCo2", "space_group": "I4/mmm", "property": "optical response and colour of a metal", "method": {"name": "r²SCAN", "program": "dft", "known_error": "In our tests on 21 metals, its reflectance near 633 nm missed the measured one by 4 percentage points in the median, but by 19 to 28 in copper, TiN and AuAl₂, and in an earlier test by 38 in VN."}, "notes": ["The spectrum is that of independent particles, without local fields or spin–orbit coupling. The free electrons' damping isn't calculated, but taken as 0.1 eV. The transitions between bands are smeared by 0.1 eV, and their lifetimes, which would smooth peaks and dips, are left out.", "A reflectance is a flat surface's at normal incidence, and the colour is that of its mirror reflection in daylight. They and ε are means over polarisations. The film is free-standing and has that mean ε, and the sunlight is AM1.5G. The sphere is far smaller than the wavelength, and a value for a range is a mean over photon energy.", "These are the figures of the magnetic order that is given, and can change much with that order. The plasma energy and colour can be far off if the moments are false.", "The lowest plasmon is taken as the first energy at which ε₁ rises through zero with an ε₂ under 2, or under 5 if that zero is sharp. The strongest peak of energy loss can lie far higher. Over 8 eV ε₁ often grazes zero, so the plasmon can be many eV wide, and another zero could have counted. Its energy hasn't been tested against measurement.", "The remaining notes are on the crystal's structure and ground state.", "r²SCAN puts the magnetic metals Cr, Fe and Co too low in energy beside many of their compounds, so one that has been made can seem unstable, most of all where that element is among its competing phases.", "r²SCAN can give a metal moments that are too large, or that the real one lacks, and can choose the wrong order."], "caution": "The crystal's structure or ground state is in some doubt; see the notes after the results.", "structure": {"cell": {"a": 2.504, "c": 10.635}, "sites": [["Fe", "2a", 0, 0, 0], ["Co", "4e", 0, 0, 0.3277]], "relaxed_in": "r²SCAN", "starting_structure": "a calculated one from the Alexandria database"}, "values": {"unscreened_plasma_energy_of_free_electrons_eV": 7.17, "least_unscreened_plasma_energy_over_polarisations_eV": 6.58, "polarisation_of_plasmon_and_onset": "across c", "lowest_plasmon_eV": 12.02, "interband_onset_eV": null, "reflectance_percent": {"450 nm": 59, "550 nm": 64, "633 nm": 62, "650 nm": 63}, "permittivity_at_633_nm": {"ε1": -6.3, "ε2": 25}, "interband_ε2": {"0.5 eV": 30, "0.75 eV": 23, "1 eV": 25, "1.25 eV": 21, "1.5 eV": 22, "2 eV": 24, "3 eV": 15, "5 eV": 4.9}, "plasmonic_quality_−ε1/ε2_at_633_nm": 0.25, "colour_CIELAB": {"L*": 83, "a*": -2, "b*": 3, "C*": 4}, "sunlight_absorbed_by_an_opaque_piece_percent": 33, "daylight_through_a_10_nm_film_percent": 17, "width_of_hyperbolic_range_eV": 0.0, "absorption_of_a_small_sphere_in_water_um2_per_um3": {"400 to 700 nm": 13, "700 to 1350 nm": 4.8}, "mean_interband_ε2_from_800_to_2500_nm": 23}, "ground_state": {"method": "r²SCAN", "program": "dft", "energy_above_hull_meV_per_atom": 147, "magnetic_order": "ferromagnetic"}, "notes_on_the_results": {"notes": ["The free electrons' plasma energy is 7.17 eV (7.4 across c and 6.6 along c). The plasmon is given for light polarised across c, where the crystal conducts best. That polarisation's ε₁ first rises through zero at 9.25 eV, but with an ε₂ of 2.6 that is too damped to count as a plasmon. With such a loss a zero counts only if its width is under a fifth of its energy, and this one's width is 5.18 eV. The lowest zero that is sharp, or has little loss, is the plasmon at 12.02 eV.", "Up to 8 eV, the mean ε₂ of the transitions between bands has local peaks of 28 at 1.8 eV and 4.9 at 7.6 eV. For light polarised across c, the ε₂ of the transitions between bands is already over 1 at 0.3 eV, the lowest energy that is looked at, so no onset is given. A clear window, in which it stays under 1 just above the plasmon, is looked for only where the plasmon lies under 5 eV.", "At 633 nm, depending on the polarisation, it reflects 60% across c and 66% along c, a contrast of 6 points.", "The absorption of a small sphere of it in water has no strong, clear peak between 0.5 and 5 eV, but rises to 105 μm² per μm³ by 5 eV. The sphere's plasmon needs ε₁ near −3.5 and a small ε₂.", "The remaining notes are on the crystal's structure and ground state.", "Another structure of this formula, one from Alexandria in space group P4/mmm, lies 135 meV per atom below the crystal."]}, "run_times": {"this_property": ["r²SCAN single point with independent-particle optics (3 atoms, 6,561 k-points, 57 bands, k·p interpolation between the k-points, spin-polarised): 96 s on 4 vCPUs (AMD EPYC)."]}}